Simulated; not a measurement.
{"formula": "LaAuAs", "space_group": "P6_3/mmc", "property": "electric field gradients and quadrupole couplings", "method": {"name": "r²SCAN", "program": "dft", "known_error": "These runs use's own PAW data, which differ from the ground state's."}, "notes": ["The gradients are for atoms at rest. Vzz is the tensor's principal value of largest size. A coupling is the size of eQVzz/h, for the isotope's tabulated quadrupole moment Q (Stone, IAEA, INDC(NDS)-0833, 2021). A site's number counts its element's sites in the structure's order.", "Spin–orbit coupling is left out, which can move the gradients at and beside Au. In our tests it moved some heavy elements' by next to nothing, and Bi's in Bi₂Se₃ by over half."], "caution": "Some of these results are doubtful; see the notes after them.", "values": {"sites": {"La1": {"Vzz_1e21_V_per_m2": 2.43, "asymmetry": 0.0, "isotope": "139La", "quadrupole_coupling_size_MHz": 12.1, "highest_NQR_line_MHz": 2.59}, "La2": {"Vzz_1e21_V_per_m2": 8.96, "asymmetry": 0.0, "isotope": "139La", "quadrupole_coupling_size_MHz": 44.6, "highest_NQR_line_MHz": 9.57}, "Au": {"Vzz_1e21_V_per_m2": -5.21, "asymmetry": 0.0, "Vzz_axis": "along c", "isotope": "197Au", "quadrupole_coupling_size_MHz": 68.9, "highest_NQR_line_MHz": 34.5}, "As": {"Vzz_1e21_V_per_m2": -9.81, "asymmetry": 0.0, "isotope": "75As", "quadrupole_coupling_size_MHz": 73.8, "highest_NQR_line_MHz": 36.9}}}, "structure": {"cell": {"a": 4.488, "c": 16.602}, "sites": [["La", "2a", 0, 0, 0], ["La", "2b", 0, 0, 0.25], ["Au", "4f", "1/3", "2/3", 0.1527], ["As", "4f", "1/3", "2/3", 0.6081]], "relaxed_in": "r²SCAN", "starting_structure": "a calculated one from the Alexandria database"}, "ground_state": {"method": "r²SCAN", "program": "dft", "energy_above_hull_meV_per_atom": 75, "magnetic_order": "none"}, "notes_on_the_results": {"notes": ["By Löwdin's projections in the DFT code, Au's d orbitals hold 9.58 electrons, and dxy + dx²−y² − (dxz + dyz)/2 − dz² is −0.06, with z along the axis of Vzz. These counts move charge from anions to cations, so they compare only between sites with like neighbours, and to about 0.03 electron. A positive imbalance makes Vzz more positive, but uneven p orbitals, which aren't counted, often outweigh it.", "The gradient at Au is less sure than the known error says. Those of linear gold(I) were 11 to 38% too small, and those of square-planar gold(III) up to 1.9 mm/s off, most of all where the measured one is near zero.", "At La1, La2 and As, a coarser mesh of k-points may change the gradient by up to a quarter, or by 0.04 × 10²¹ V/m² where it is small."]}, "run_times": {"this_property": ["r²SCAN single point with electric field gradients (12 atoms, 784 k-points): 96 s on 4 vCPUs (Intel Xeon).", "r²SCAN single point with electric field gradients on a coarser k-mesh as a check (12 atoms, 363 k-points): 40 s on 4 vCPUs (Intel Xeon).", "r²SCAN single point (12 atoms, 363 k-points): 45 s on 4 vCPUs (Intel Xeon).", "Together these used 12 vCPU-minutes."]}}